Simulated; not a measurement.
{"formula": "SrRuOsP2", "space_group": "I-4m2", "property": "orbital make-up of the electronic states", "method": {"name": "r²SCAN, with Löwdin's projections of the states", "program": "our DFT code", "known_error": "In our tests on 61 crystals, our DFT code and VASP agreed within 0.05 eV on a centre and 1 point on a share nine times in ten, but another choice of orbitals often changes a share by 10 to 60% of itself, and typically moves a centre by 0.1 eV, or by 0.3 for an early metal's d and 0.7 for a metal's p."}, "notes": ["Our DFT code projects the states on free atoms' orbitals, made orthogonal by Löwdin's method, and our own script averages over energy, so counts and shares are approximate.", "A shell's centre is the mean energy of the middle 80% of its filled states, over all its element's atoms, and its marks are the means around their 10% and 90% points. Its count includes its share of the bonds, so a formally empty shell has one too.", "Energies are from the Fermi level, and states are counted down to −12 eV, or −17 for P 3p. A shell may have gaps between its marks, so its centre is a mean and needn't be a level. Weight in a distant band can pull a mark far out, and the centre too.", "Densities of states are of both spins, and are converged to about 5%, except beside narrow peaks and in dips. Those at the Fermi level are averaged over about 0.1 eV, so beside a steep edge they take in its tail.", "The rest of the states lies in shells that aren't named, such as most elements' outer s, or in no orbital, as between the atoms. Most metals' empty p shells aren't projected on, so their neighbours' counts and shares take in part of that weight.", "The empty d shell of Sr is projected on for the shares, and not for the counts.", "The d shell of Sr is wide enough to take in part of the neighbours' states, so its weight at the Fermi level can be too high.", "These states are calculated without spin–orbit coupling, which would split Os 5d."], "structure": {"cell": {"a": 4.045, "c": 11.337}, "sites": [["Sr", "2a", 0, 0, 0], ["Ru", "2c", 0, 0.5, 0.25], ["Os", "2d", 0, 0.5, 0.75], ["P", "4e", 0, 0, 0.35]], "relaxed_in": "r²SCAN", "starting_structure": "a calculated one from the Alexandria database"}, "values": {"filled_shells": {"Ru 4d": {"electrons_per_atom": 7.6, "centre_eV": -2.94, "lower_mark_eV": -6.0, "upper_mark_eV": -0.8}, "Os 5d": {"electrons_per_atom": 7.3, "centre_eV": -3.21, "lower_mark_eV": -6.3, "upper_mark_eV": -0.9}, "P 3p": {"electrons_per_atom": 3.6, "centre_eV": -4.75, "lower_mark_eV": -6.6, "upper_mark_eV": -1.8}}, "states_at_the_fermi_level_per_eV_per_atom": 0.33, "mean_states_per_eV_per_atom_in_ranges_from_the_fermi_level": {"−1.5 to 0 eV": 0.63, "−0.3 to 0 eV": 0.35, "0 to 0.3 eV": 0.3, "0 to 1.5 eV": 0.33}, "shares_at_the_fermi_level_percent": {"Ru 4d": 28, "Os 5d": 26, "P 3p": 24, "Sr 4d": 9, "the rest": 13}, "states_at_the_fermi_level_per_eV_per_atom_of_its_element": {"Sr 4d": 0.14, "Ru 4d": 0.46, "Os 5d": 0.42, "P 3p": 0.2}}, "ground_state": {"method": "r²SCAN", "program": "our DFT code", "energy_above_hull_meV_per_atom": 0, "magnetic_order": "none"}, "notes_on_the_results": {"notes": ["Within 1.5 eV of the Fermi level the density of states, per eV and atom and averaged over about 0.1 eV, is highest (1.16) at −0.95 eV. It stays above half of that from −2.28 to −0.73 eV, which reaches beyond those 1.5 eV. Within 1.5 eV of the Fermi level it is lowest (0.28) at +0.30 eV."]}, "run_times": {"this_property": ["Our DFT code, r²SCAN single point with density of states, 2 runs (5 atoms, 9×9×9 k-mesh, 17×17×17 k-mesh for the density of states): 84 to 85 s each on 4 vCPUs (Intel Xeon).", "Of these, the runs added for the analysis of the shells (methods run: r²SCAN) used 5.6 vCPU-minutes.", "Of these, the runs added for the analysis of the Fermi level (methods run: r²SCAN) used 5.7 vCPU-minutes.", "A calculation may also rest on runs that weren't added for it."]}}